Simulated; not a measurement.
{"material": "amorphous Ga₁O₁.₀₉N₀.₂₇ on GaN", "family": "amorphous insulators on GaN and silicon carbide", "design": {"channel": "GaN", "host": "Ga", "guest": null, "share": 0.3, "nitrogen": 0.2}, "what": "band alignment of amorphous Ga₁O₁.₀₉N₀.₂₇ on GaN(0001)", "method": "The line-up is the mean of 10 stacks in r²SCAN, and the insulator's edges are the median of 6 vibrating cells in dielectric-dependent PBE0. All were quenched with the learned potential PET-MAD. The channel's edges are HSE06's, with spin–orbit coupling. The code is our DFT code, but for the channel's lattice and spin–orbit shift and the permittivity, which are VASP's. The interfaces are abrupt, with no interlayer. A stack has a gap if r²SCAN gives it over 0.3 eV at its one k-point. The others are averaged in, and the barriers are unsound if they are the majority. The optical permittivity is from r²SCAN in VASP.", "check_against_measurements": {"summary": "Barriers for holes were compared with 18 photoemission values from three groups, mostly of simple oxides on GaN. A change of insulator within one group's values was 0.63 eV off, against 1.03 eV for predicting no change, but among the metal oxides alone it was hardly better than predicting no change. Barriers for electrons failed the same check (1.6 eV off, no better than no change), and oxynitrides, the interface's own dipole and the other properties are unchecked.", "properties": {"barrier for holes": {"bar": "missed, with an error in a change of 0.63 eV, where 0.5 was allowed and predicting no change gives 1.03", "least_change_taken_as_resolved": "0.65 eV"}}, "failed": {"barrier for electrons": "an error in a change of 1.63 eV, against a bar of 0.50 and 1.60 for predicting no change"}}, "known_limit": "Against 12 measured cases on GaN and SiC, ten of this method's conduction edges were within about 0.8 eV, as often high as low. MgO's was about 3 eV too low, and that of an oxide of Al and Ti 1.5 eV too high. So a change in the barrier for electrons between insulators was no better than predicting none.", "caveats": ["By our own rule, a cell is partly crystallised if its cations' strongest Bragg peak is over half a perfect crystal's. Glassy ones have 0.15 to 0.4 of it, and some lie between.", "The hybrid's gaps of these glasses can miss those of real films by about 2 eV either way. Silica's is 9.9 eV against a measured 8.9 (Afanas'ev and Stesmans, 2000), and MgO's barriers on GaN are 2.3 eV for holes and 0.1 for electrons, against a measured 1.2 and 2.8 (Supardan and colleagues, 2019)."], "against_photoemission": "This very pair wasn't compared. In the check's Ga₂O₃ on GaN, the insulator's conduction edge over the channel's valence edge is 0.38 eV below one group's measured value, and the barrier for holes is within 0.1 eV of one group's measured value. Nitrogen moves the valence edge, and this design may miss by another amount.", "percent_of_stacks_with_a_gap": 90.0, "channel_gap_ev": 3.154, "values": {"electron_barrier_ev": 0.178, "hole_barrier_ev": 0.302, "insulator_gap_ev": 3.634, "density_g_cm3": 5.069, "optical_permittivity": 3.848}, "standard_errors_of_sampling": {"electron_barrier_ev": 0.086, "hole_barrier_ev": 0.131, "insulator_gap_ev": 0.104, "density_g_cm3": 0.054, "optical_permittivity": 0.033}, "partly_crystallised_but_counted_with_the_rest": {"stacks": "0 of 10", "cells_of_the_glass": "0 of 6"}, "definitions": "The barrier for holes is the channel's valence edge less the insulator's, and that for electrons is the insulator's conduction edge less the channel's. By our own rule, the glass's valence edge passes over one filled level for every 20 anions, which in oxides usually puts it 0.2 to 0.7 eV under the highest, and with nitrogen can put it further. Its conduction edge passes over up to as many empty levels that are spread over fewer than ten atoms.", "run_times": ["r²SCAN and HSE06 on the channel's crystal in our DFT code (4 atoms): 11 s on 16 vCPUs (Intel Xeon).", "melt, quench and vibrations of the glass with PET-MAD, 6 runs (130 atoms): 6,587 to 6,992 s each on 4 vCPUs (AMD EPYC).", "r²SCAN relaxation of the glass in our DFT code, 6 runs (130 atoms): 190 to 612 s each on 16 vCPUs (AMD EPYC, Intel Xeon).", "levels of the glass in our DFT code, once with HSE06 and twice with dielectric-dependent PBE0, 6 runs (130 atoms): 542 to 1,882 s each on 16 vCPUs (AMD EPYC, Intel Xeon).", "melt and quench of the insulator on the channel with PET-MAD, 10 runs (311 atoms): 1,259 to 1,841 s each on 16 vCPUs (AMD EPYC).", "r²SCAN relaxation of the stack in our DFT code, 10 runs (401 atoms): 357 to 1,162 s each on 16 vCPUs (Intel Xeon)."]}